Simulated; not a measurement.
{"formula": "Nb4GaB", "space_group": "P4/mcc", "property": "plasma frequency and Fermi velocity", "method": {"name": "r²SCAN", "program": "The DFT code and BoltzTraP2 26.3.1", "known_error": "In our tests on 28 metals, its plasma frequencies missed the measured ones by 13% in the median and were mostly too high, most of all in the magnets Fe and FeSn, at 1.7 and 2.6 times the measured."}, "notes": ["BoltzTraP2 interpolated the bands from 1768 irreducible k-points. The sums over the Fermi surface are at 300 K, without spin–orbit coupling. The plasma frequency is Drude's, unscreened. All electrons are taken to have one mean free path λ, which isn't calculated. Correlations that make electrons heavier are left out."], "values": {"plasma_frequency_eV": 3.48, "rms_fermi_velocity_1e5_m_per_s": 3.32, "resistivity_times_mean_free_path_1e-16_ohm_m2": 14.5, "lowest_plasma_frequency_eV": 3.03, "highest_plasma_frequency_eV": 4.22, "resistivity_times_mean_free_path_along_best_axis_1e-16_ohm_m2": 10.1, "resistivity_times_mean_free_path_along_worst_axis_1e-16_ohm_m2": 18.6}, "structure": {"cell": {"a": 6.044, "c": 5.054}, "sites": [["Nb", "8m", 0.1835, 0.3606, 0], ["Ga", "2a", 0, 0, 0.25], ["B", "2c", 0.5, 0.5, 0.25]], "relaxed_in": "r²SCAN", "starting_structure": "a calculated one from the Alexandria database"}, "ground_state": {"method": "r²SCAN", "program": "dft", "energy_above_hull_meV_per_atom": 22, "magnetic_order": "none"}, "notes_on_the_results": {"notes": ["The plasma frequency is 3.03 eV in the ab plane and 4.22 along c, with a root mean square of 3.48. On their own k-mesh, these sums have 0.64 states per eV and atom at the Fermi level.", "The resistivity times λ is 18.6 × 10⁻¹⁶ Ω m² in the ab plane and 10.1 along c, with a harmonic mean of 14.5."]}, "run_times": {"this_property": ["r²SCAN single point with band energies (12 atoms, 250 k-points, bands at 54 k-points): 22 s on 4 vCPUs (AMD EPYC).", "r²SCAN single point with band energies, 9 runs (12 atoms, 250 k-points): from 10 s (bands at 120 k-points) to 23 s (bands at 884 k-points) on 16 vCPUs (AMD EPYC), summing to 2.4 min.", "BoltzTraP2, band interpolation and Boltzmann transport, 5 runs (12 atoms, 6 bands): from 4 s (54 irreducible k-points) to 33 s (1,768 irreducible k-points) on 4 vCPUs (AMD EPYC), summing to 52 s.", "Together these used 43 vCPU-minutes."]}}